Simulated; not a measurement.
{"formula": "CaZrBi2", "space_group": "R-3m", "property": "plasma frequency and Fermi velocity", "method": {"name": "r²SCAN+rVV10", "program": "The DFT code and BoltzTraP2 26.3.1", "known_error": "In our tests on 28 metals, its plasma frequencies missed the measured ones by 13% in the median and were mostly too high, most of all in the magnets Fe and FeSn, at 1.7 and 2.6 times the measured."}, "notes": ["BoltzTraP2 interpolated the bands from 208 irreducible k-points. The sums over the Fermi surface are at 300 K, without spin–orbit coupling. The plasma frequency is Drude's, unscreened. All electrons are taken to have one mean free path λ, which isn't calculated. Correlations that make electrons heavier are left out."], "structure": {"cell": {"a": 4.288, "c": 22.284}, "sites": [["Ca", "3a", 0, 0, 0], ["Zr", "3b", 0, 0, 0.5], ["Bi", "6c", 0, 0, 0.2434]], "relaxed_in": "r²SCAN+rVV10", "starting_structure": "a calculated one from the Alexandria database"}, "values": {"plasma_frequency_eV": 2.57, "rms_fermi_velocity_1e5_m_per_s": 5.96, "resistivity_times_mean_free_path_1e-16_ohm_m2": 45.8, "lowest_plasma_frequency_eV": 2.05, "highest_plasma_frequency_eV": 2.79, "resistivity_times_mean_free_path_along_best_axis_1e-16_ohm_m2": 39.3, "resistivity_times_mean_free_path_along_worst_axis_1e-16_ohm_m2": 68.6}, "ground_state": {"method": "r²SCAN+rVV10", "program": "dft", "energy_above_hull_meV_per_atom": 0, "magnetic_order": "none"}, "notes_on_the_results": {"notes": ["The plasma frequency is 2.79 eV in the ab plane and 2.05 along c, with a root mean square of 2.57. On their own k-mesh, these sums have 0.21 states per eV and atom at the Fermi level.", "The resistivity times λ is 39.3 × 10⁻¹⁶ Ω m² in the ab plane and 68.6 along c, with a harmonic mean of 45.8.", "The remaining notes are on the crystal's structure and ground state.", "Spin–orbit coupling takes the ground state's density of states at the Fermi level from 0.21 to 0.26 per eV per atom."]}, "run_times": {"this_property": ["r²SCAN+rVV10 single point with band energies, 2 runs (4 atoms, 400 k-points): 8 s (bands at 88 k-points) and 12 s (bands at 208 k-points) on 4 vCPUs (AMD EPYC).", "r²SCAN+rVV10 single point with band energies (4 atoms, 400 k-points, bands at 320 k-points): 7 s on 16 vCPUs (AMD EPYC).", "BoltzTraP2, band interpolation and Boltzmann transport, 2 runs (4 atoms, 4 bands): 4 s (88 irreducible k-points) and 5 s (208 irreducible k-points) on 4 vCPUs (AMD EPYC).", "Together these used 3.8 vCPU-minutes."]}}